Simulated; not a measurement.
{"formula": "Ag2CdSnS4", "space_group": "Pmn2_1", "property": "infrared spectrum", "method": {"name": "r²SCAN+rVV10, from the harmonic vibrations at Γ and the Born charges, with the response to a field in r²SCAN", "program": "dft", "known_error": "In our tests of r²SCAN on 200 measured infrared and Raman lines of 41 crystals, half of the frequencies were within 1.6% and nine in ten within 7%, soft ones worst, but no intensity was compared with a measurement."}, "notes": ["By symmetry, the optical modes are 10A2, seen in Raman spectra alone; and 13A1 + 9B1 + 13B2, seen in both Raman and infrared spectra.", "Only a few kinds of bond are examined in naming a mode's motion, so it may also stretch others.", "The lines are at their harmonic, transverse frequencies. Stability away from Γ wasn't calculated. Intensities are areas, averaged over directions and for a mole of the formula as it's written. A relative one has the largest as 100, and is null where symmetry forbids the line. Brackets give the direction of the field that is absorbed. Only the main shares of the kinetic energy are given.", "The values leave out spin–orbit coupling.", "The remaining notes are on the crystal's structure and ground state.", "r²SCAN+rVV10 puts Cu's and Ag's filled d levels too high, so such a compound's gap is typically 0.6 to 1.1 eV too narrow, and can close."], "caution": "Some of these results are doubtful; see the notes after them.", "structure": {"cell": {"a": 7.993, "b": 7.169, "c": 6.752}, "sites": [["Ag", "4b", 0.2461, 0.1727, 0], ["Cd", "2a", 0, 0.3463, 0.4821], ["Sn", "2a", 0, 0.6691, 0.9857], ["S", "2a", 0, 0.3555, 0.8596], ["S", "2a", 0, 0.6725, 0.3424], ["S", "4b", 0.2433, 0.838, 0.8715]], "relaxed_in": "r²SCAN+rVV10", "starting_structure": "a calculated one from the Open Quantum Materials Database"}, "values": {"infrared_active_lines": 35, "strongest_line_cm-1": 330, "its_intensity_km_per_mol": 296, "total_intensity_km_per_mol": 1828, "highest_polar_longitudinal_frequency_cm-1": 366, "lines": [{"frequency_cm-1": 24, "symmetry": "A2", "relative_intensity": null, "raman_active": true, "kinetic_energy": "Ag 85%"}, {"frequency_cm-1": 31, "symmetry": "B1 (∥ a)", "relative_intensity": 0, "raman_active": true, "kinetic_energy": "Ag 47%, Cd 31%"}, {"frequency_cm-1": 32, "symmetry": "A1 (∥ c)", "relative_intensity": 0, "raman_active": true, "kinetic_energy": "Ag 66%"}, {"frequency_cm-1": 34, "symmetry": "A2", "relative_intensity": null, "raman_active": true, "kinetic_energy": "Cd 53%, Sn 26%, S 18%"}, {"frequency_cm-1": 41, "symmetry": "A2", "relative_intensity": null, "raman_active": true, "kinetic_energy": "Ag 89%"}, {"frequency_cm-1": 43, "symmetry": "B1 (∥ a)", "relative_intensity": 0, "raman_active": true, "kinetic_energy": "Ag 88%"}, {"frequency_cm-1": 44, "symmetry": "B2 (∥ b)", "relative_intensity": 0, "raman_active": true, "kinetic_energy": "Ag 50%, Cd 35%"}, {"frequency_cm-1": 45, "symmetry": "A1 (∥ c)", "relative_intensity": 0, "raman_active": true, "kinetic_energy": "Ag 49%, Cd 33%"}, {"frequency_cm-1": 56, "symmetry": "B2 (∥ b)", "relative_intensity": 0, "raman_active": true, "kinetic_energy": "Ag 58%, Sn 24%"}, {"frequency_cm-1": 59, "symmetry": "A2", "relative_intensity": null, "raman_active": true, "kinetic_energy": "Ag 81%"}, {"frequency_cm-1": 64, "symmetry": "B1 (∥ a)", "relative_intensity": 0, "raman_active": true, "kinetic_energy": "Ag 76%"}, {"frequency_cm-1": 65, "symmetry": "A1 (∥ c)", "relative_intensity": 0, "raman_active": true, "kinetic_energy": "Ag 42%, Cd 26%, Sn 22%"}, {"frequency_cm-1": 66, "symmetry": "B2 (∥ b)", "relative_intensity": 0, "raman_active": true, "kinetic_energy": "Cd 54%, Ag 19%, Sn 17%"}, {"frequency_cm-1": 69, "symmetry": "A1 (∥ c)", "relative_intensity": 0, "raman_active": true, "kinetic_energy": "Cd 42%, Sn 32%, Ag 16%"}, {"frequency_cm-1": 95, "symmetry": "B2 (∥ b)", "relative_intensity": 3, "raman_active": true, "kinetic_energy": "Ag 65%, Cd 28%"}, {"frequency_cm-1": 106, "symmetry": "B2 (∥ b)", "relative_intensity": 5, "raman_active": true, "kinetic_energy": "Sn 39%, Ag 36%"}, {"frequency_cm-1": 118, "symmetry": "A2", "relative_intensity": null, "raman_active": true, "kinetic_energy": "Sn 42%, Cd 34%, S 16%"}, {"frequency_cm-1": 120, "symmetry": "A1 (∥ c)", "relative_intensity": 2, "raman_active": true, "kinetic_energy": "Sn 34%, Ag 31%, Cd 26%"}, {"frequency_cm-1": 123, "symmetry": "B1 (∥ a)", "relative_intensity": 8, "raman_active": true, "kinetic_energy": "Cd 34%, Sn 30%, Ag 24%"}, {"frequency_cm-1": 125, "symmetry": "A1 (∥ c)", "relative_intensity": 1, "raman_active": true, "kinetic_energy": "Ag 45%, Sn 33%"}, {"frequency_cm-1": 131, "symmetry": "B2 (∥ b)", "relative_intensity": 0, "raman_active": true, "kinetic_energy": "Sn 44%, Ag 24%, Cd 21%"}, {"frequency_cm-1": 187, "symmetry": "A2", "relative_intensity": null, "raman_active": true, "kinetic_energy": "S 85%, Ag 15%", "motion": "stretches Ag–S"}, {"frequency_cm-1": 192, "symmetry": "B1 (∥ a)", "relative_intensity": 60, "raman_active": true, "kinetic_energy": "S 81%", "motion": "stretches Ag–S"}, {"frequency_cm-1": 216, "symmetry": "A1 (∥ c)", "relative_intensity": 81, "raman_active": true, "kinetic_energy": "S 84%", "motion": "stretches Ag–S"}, {"frequency_cm-1": 227, "symmetry": "A2", "relative_intensity": null, "raman_active": true, "kinetic_energy": "S 90%", "motion": "stretches Ag–S"}, {"frequency_cm-1": 228, "symmetry": "B1 (∥ a)", "relative_intensity": 0, "raman_active": true, "kinetic_energy": "S 100%", "motion": "stretches Ag–S"}, {"frequency_cm-1": 234, "symmetry": "B2 (∥ b)", "relative_intensity": 18, "raman_active": true, "kinetic_energy": "S 90%", "motion": "stretches Ag–S"}, {"frequency_cm-1": 236, "symmetry": "A2", "relative_intensity": null, "raman_active": true, "kinetic_energy": "S 89%", "motion": "stretches Ag–S"}, {"frequency_cm-1": 243, "symmetry": "B1 (∥ a)", "relative_intensity": 24, "raman_active": true, "kinetic_energy": "S 88%", "motion": "stretches Ag–S"}, {"frequency_cm-1": 247, "symmetry": "A1 (∥ c)", "relative_intensity": 36, "raman_active": true, "kinetic_energy": "S 84%"}, {"frequency_cm-1": 248, "symmetry": "B2 (∥ b)", "relative_intensity": 41, "raman_active": true, "kinetic_energy": "S 86%", "motion": "stretches Ag–S"}, {"frequency_cm-1": 252, "symmetry": "B1 (∥ a)", "relative_intensity": 22, "raman_active": true, "kinetic_energy": "S 88%", "motion": "stretches Ag–S"}, {"frequency_cm-1": 256, "symmetry": "A2", "relative_intensity": null, "raman_active": true, "kinetic_energy": "S 89%", "motion": "stretches Ag–S"}, {"frequency_cm-1": 262, "symmetry": "B2 (∥ b)", "relative_intensity": 30, "raman_active": true, "kinetic_energy": "S 89%"}, {"frequency_cm-1": 263, "symmetry": "A1 (∥ c)", "relative_intensity": 2, "raman_active": true, "kinetic_energy": "S 90%"}, {"frequency_cm-1": 267, "symmetry": "B2 (∥ b)", "relative_intensity": 6, "raman_active": true, "kinetic_energy": "S 90%"}, {"frequency_cm-1": 273, "symmetry": "A1 (∥ c)", "relative_intensity": 6, "raman_active": true, "kinetic_energy": "S 91%"}, {"frequency_cm-1": 330, "symmetry": "B1 (∥ a)", "relative_intensity": 100, "raman_active": true, "kinetic_energy": "S 80%, Sn 19%", "motion": "stretches Sn–S"}, {"frequency_cm-1": 333, "symmetry": "A1 (∥ c)", "relative_intensity": 0, "raman_active": true, "kinetic_energy": "S 100%", "motion": "stretches Sn–S"}, {"frequency_cm-1": 334, "symmetry": "A2", "relative_intensity": null, "raman_active": true, "kinetic_energy": "S 79%, Sn 20%", "motion": "stretches Sn–S"}, {"frequency_cm-1": 335, "symmetry": "B2 (∥ b)", "relative_intensity": 7, "raman_active": true, "kinetic_energy": "S 98%", "motion": "stretches Sn–S"}, {"frequency_cm-1": 342, "symmetry": "A1 (∥ c)", "relative_intensity": 6, "raman_active": true, "kinetic_energy": "S 81%, Sn 19%", "motion": "stretches Sn–S"}, {"frequency_cm-1": 347, "symmetry": "A1 (∥ c)", "relative_intensity": 91, "raman_active": true, "kinetic_energy": "S 83%, Sn 17%", "motion": "stretches Sn–S"}, {"frequency_cm-1": 347, "symmetry": "B2 (∥ b)", "relative_intensity": 2, "raman_active": true, "kinetic_energy": "S 81%, Sn 19%", "motion": "stretches Sn–S"}, {"frequency_cm-1": 352, "symmetry": "B2 (∥ b)", "relative_intensity": 64, "raman_active": true, "kinetic_energy": "S 81%, Sn 19%", "motion": "stretches Sn–S"}]}, "ground_state": {"method": "r²SCAN+rVV10", "program": "dft", "energy_above_hull_meV_per_atom": 8, "magnetic_order": "none"}, "notes_on_the_results": {"notes": ["The second strongest line, at 347 cm⁻¹, is 91% as strong as the strongest, so a small error could make them change places.", "The Born charges, as means over directions and each element's atoms, are 1.07 for Ag, 2.24 for Cd, 3.05 for Sn and −1.86 for S. A line's dipole needn't follow from the mean Born charges, since their principal values run from −2.80 to −1.19 for S."]}, "run_times": {"this_property": ["r²SCAN+rVV10 finite-difference Γ-point phonons with their ground state (16 atoms, 96 k-points): 4.5 min on 16 vCPUs (AMD EPYC).", "r²SCAN DFPT permittivity and Born charges with their ground state (16 atoms, 96 k-points, further k-points of its own for the field's response): 2.0 min on 16 vCPUs (AMD EPYC).", "Together these used 1.8 vCPU-hours."]}}